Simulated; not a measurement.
{"formula": "CoUS3", "space_group": "Pnma", "property": "Bader charges", "method": {"name": "r²SCAN, with Bader's analysis of the density", "program": "our DFT code", "known_error": "In our tests on over 100 crystals, our DFT code's and VASP's mean charges of an element differed by 0.01 e in the median, and by about 0.3 e at most, in perchlorates, where our DFT code's match a calculation with all the electrons."}, "notes": ["A Bader charge is not an oxidation state: in a salt it's usually smaller, and in an alloy it also counts how the atoms share the space.", "Our own script averages the atoms' charges, and gives any maximum of the density on a bond between two like atoms of a non-metal or metalloid to those atoms.", "Electrons between the atoms, as in an electride, count as an atom's unless the density has a maximum there.", "The values leave out spin–orbit coupling.", "The remaining notes are on the crystal's structure and ground state.", "A partly filled 5f shell has several states in r²SCAN, and a calculation can end in one that is up to 0.1 eV per atom above the lowest, with another gap and another ranking of the magnetic orders.", "The ground state's moments on uranium are the spins alone, without the orbital moments that spin–orbit coupling brings. The real moments on uranium, and their order, may be quite different, or they may vanish.", "r²SCAN puts the filled 5f levels of uranium too high and the empty ones too low, which can close a gap, and then makes its magnetic order unreliable.", "Without a U, r²SCAN can turn an insulating sulfide or selenide with moments into a metal, as r²SCAN did GaV₄S₈ in our tests, though most such metals had no gap in HSE06 either.", "r²SCAN can give a metal moments that are too large, or that the real one lacks, and can choose the wrong order."], "values": {"mean_charges_e": {"Co": 0.75, "U": 2.12, "S": -0.96}, "mean_basin_volumes_Å3": {"Co": 10.3, "U": 18.0, "S": 20.6}}, "structure": {"cell": {"a": 7.027, "b": 8.642, "c": 5.943}, "sites": [["Co", "4a", 0, 0, 0], ["U", "4c", 0.1232, 0.25, 0.4375], ["S", "4c", 0.4701, 0.25, 0.6307], ["S", "8d", 0.1735, 0.5523, 0.6702]], "relaxed_in": "r²SCAN", "starting_structure": "a calculated one from the Open Quantum Materials Database"}, "ground_state": {"method": "r²SCAN", "program": "our DFT code", "energy_above_hull_meV_per_atom": 20, "magnetic_order": "ferromagnetic"}, "run_times": {"this_property": ["Our DFT code, r²SCAN single point with Bader charges (20 atoms, 240 k-points, spin-polarised): 2.1 min on 16 vCPUs (AMD EPYC)."]}}